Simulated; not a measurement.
{"formula": "Cs2CuCl4", "space_group": "Pnma", "property": "sound speeds, the Debye temperature, and rough estimates of the thermal conductivity", "method": {"name": "Christoffel's equation for sound, starting from the crystal as relaxed in vdW-DF3-opt2", "program": "VASP 6.6.1", "run_in": "vdW-DF3-opt2", "by_quantity": ["Debye temperature, longitudinal speed of sound, transverse speed of sound: vdW-DF3-opt2, from the elastic constants"], "in_general": "The elastic constants, from strained cells in the ground state's own method, give the speeds and the Debye temperature. Cahill's model gives the conductivity of a glass, and Slack's formula a rough one for the crystal, with no scattering calculated and the anharmonicity guessed from Poisson's ratio. In our test on 51 measured crystals, with r²SCAN's elastic constants, Slack's was typically off by a factor of 2.6, either way. The ground state's own program gives the stresses. Our own scripts fit the elastic constants to them, and apply the published formulas."}, "caution": "Some of these results are doubtful; see the notes after them.", "structure": {"cell": {"a": 9.665, "b": 7.472, "c": 12.165}, "sites": [["Cs", "4c", 0.0105, 0.25, 0.169], ["Cs", "4c", 0.1319, 0.25, 0.6058], ["Cu", "4c", 0.23, 0.25, 0.9187], ["Cl", "4c", 0.001, 0.25, 0.8775], ["Cl", "4c", 0.3508, 0.25, 0.0775], ["Cl", "8d", 0.208, 0.0197, 0.3577]], "relaxed_in": "vdW-DF3-opt2", "starting_structure": "a measured one from the Crystallography Open Database"}, "values": {"longitudinal_sound_speed_of_a_polycrystal_in_km/s": 2.56, "shear_sound_speed_of_a_polycrystal_in_km/s": 1.24, "Debye_mean_of_the_sound_speeds_in_km/s": 1.37, "highest_sound_speed_in_any_direction_in_km/s": 2.84, "lowest_sound_speed_in_any_direction_in_km/s": 0.75, "acoustic_impedance_of_a_polycrystal_in_MRayl": 9.1, "Debye_temperature_from_the_elastic_constants_in_K": 129, "least_lattice_thermal_conductivity_at_300_K_by_Cahill's_model_in_W/(m_K)": 0.28, "lattice_thermal_conductivity_at_300_K_by_Slack's_formula_in_W/(m_K)": 0.1}, "notes_on_the_results": {"notes": ["Sound, from the elastic constants by VASP's vdW-DF3-opt2: in a polycrystal 2.56 km/s lengthwise and 1.24 in shear, from a bulk modulus of 16.0 GPa, a shear modulus of 5.5 GPa and a density of 3.56 g/cm³. Its acoustic impedance is 9.1 MRayl.", "The three waves' speeds in km/s are 2.83, 1.37 and 1.13 along a; 2.80, 1.13 and 0.75 along b; 2.84, 1.37 and 0.75 along c. Over all directions they range from 0.75 to 2.84.", "Debye temperature: 129 K, from a mean speed of 1.37 km/s, which is over the single crystal's directions and weights the slowest waves most.", "Cahill's model gives 0.28 W/(m K) at 300 K for the conductivity that its lattice would have as a glass, which is roughly the least that it could have.", "Slack's formula gives 0.11 W/(m K) at 300 K, for 28 atoms in the primitive cell and a Grüneisen parameter of 2.10, which is only guessed from Poisson's ratio, 0.35. No scattering of phonons was calculated. That is under the value for a glass, so one of the two estimates has failed here."]}, "run_times": {"this_calculation": ["The learned potential PET-OMat, finite-difference Hessian to precondition DFT's relaxation, 7 runs (28 atoms): 11 to 15 s each on 4 vCPUs (AMD EPYC), summing to 94 s.", "VASP, vdW-DF3-opt2 relaxation in a fixed cell for the elastic constants, 7 runs (28 atoms, 240 k-points, spin-polarised, 3 steps): 63 min to 2.5 h each on 32 vCPUs, summing to 14 h.", "VASP, vdW-DF3-opt2 single point for the elastic constants (28 atoms, 240 k-points, spin-polarised): 38 min on 32 vCPUs (Intel Xeon).", "Together these used 478 vCPU-hours."]}}